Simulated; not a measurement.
{"formula": "Au3Zn5", "space_group": "C2/m", "property": "optical response and colour of a metal", "method": {"name": "r²SCAN", "program": "dft", "known_error": "In our tests on 21 metals, its reflectance near 633 nm missed the measured one by 4 percentage points in the median, but by 19 to 28 in copper, TiN and AuAl₂, and in an earlier test by 38 in VN."}, "notes": ["The spectrum is that of independent particles, without local fields or spin–orbit coupling. The free electrons' damping isn't calculated, but taken as 0.1 eV. The transitions between bands are smeared by 0.1 eV, and their lifetimes, which would smooth peaks and dips, are left out.", "A reflectance is a flat surface's at normal incidence, and the colour is that of its mirror reflection in daylight. They and ε are means over polarisations. The film is free-standing and has that mean ε, and the sunlight is AM1.5G. The sphere is far smaller than the wavelength, and a value for a range is a mean over photon energy.", "r²SCAN puts the filled d bands of Au too high, so any transitions from them begin too low, in a true metal by some tenths of an eV.", "The lowest plasmon is taken as the first energy at which ε₁ rises through zero with an ε₂ under 2, or under 5 if that zero is sharp. The strongest peak of energy loss can lie far higher. Over 8 eV ε₁ often grazes zero, so the plasmon can be many eV wide, and another zero could have counted. Its energy hasn't been tested against measurement."], "values": {"unscreened_plasma_energy_of_free_electrons_eV": 5.32, "least_unscreened_plasma_energy_over_polarisations_eV": 5.16, "polarisation_of_plasmon_and_onset": "none, as they are those of the mean ε", "lowest_plasmon_eV": 11.56, "interband_onset_eV": null, "reflectance_percent": {"450 nm": 77, "550 nm": 77, "633 nm": 76, "650 nm": 75}, "permittivity_at_633_nm": {"ε1": -24, "ε2": 38}, "interband_ε2": {"0.5 eV": 80, "0.75 eV": 73, "1 eV": 53, "1.25 eV": 53, "1.5 eV": 55, "2 eV": 36, "3 eV": 10, "5 eV": 3.3}, "plasmonic_quality_−ε1/ε2_at_633_nm": 0.63, "colour_CIELAB": {"L*": 90, "a*": -1, "b*": 0, "C*": 1}, "sunlight_absorbed_by_an_opaque_piece_percent": 26, "daylight_through_a_10_nm_film_percent": 12, "width_of_hyperbolic_range_eV": 0.0, "absorption_of_a_small_sphere_in_water_um2_per_um3": {"400 to 700 nm": 8.3, "700 to 1350 nm": 2.6}, "mean_interband_ε2_from_800_to_2500_nm": 62}, "structure": {"cell": {"a": 5.107, "b": 14.061, "c": 7.435, "beta": 108.53}, "sites": [["Au", "4g", 0, 0.1671, 0], ["Au", "4h", 0, 0.2618, 0.5], ["Au", "4i", 0.3567, 0, 0.6653], ["Zn", "4i", 0.2485, 0, 0.996], ["Zn", "8j", 0.1106, 0.3268, 0.1922], ["Zn", "8j", 0.1493, 0.0959, 0.3467]], "relaxed_in": "r²SCAN", "starting_structure": "a calculated one from the Alexandria database"}, "ground_state": {"method": "r²SCAN", "program": "dft", "energy_above_hull_meV_per_atom": 23, "magnetic_order": "none"}, "notes_on_the_results": {"notes": ["The free electrons' plasma energy is 5.32 eV (5.5 at 13° from a, 5.2 along b and 5.2 at 31° from c). With the transitions between bands, the lowest plasmon lies at 11.56 eV, where the mean ε₁ rises through zero and ε₂, with the free electrons' part, is 1.5.", "The mean ε₂ of the transitions between bands is already over 1 at 0.3 eV, the lowest energy that is looked at, so no onset is given. A clear window, in which it stays under 1 just above the plasmon, is looked for only where the plasmon lies under 5 eV.", "At 633 nm, depending on the polarisation, the reflectance runs from 74 to 79%, a contrast of 5 points.", "The absorption of a small sphere of it in water has no strong, clear peak between 0.5 and 5 eV, but rises to 163 μm² per μm³ by 5 eV. The sphere's plasmon needs ε₁ near −3.5 and a small ε₂.", "From 7.49 eV to 8 eV, the highest that is looked at, ε₁ is negative for one polarisation and positive for another, and that is the widest of several such stretches. But to count as hyperbolic it has to be larger in size than ε₂ in both, and no such range is 0.05 eV wide. Within that stretch it comes nearest at 7.99 eV, where ε is −0.31 + 2.9i at 8° from a and 0.15 + 3.0i nearly perpendicular to the ab plane."]}, "run_times": {"this_property": ["r²SCAN single point with independent-particle optics (16 atoms, 270 k-points, 195 bands, k·p interpolation between the k-points): 2.9 min on 16 vCPUs (Intel Xeon)."]}}